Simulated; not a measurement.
{"formula": "K2Sc2TiS6", "space_group": "C2/m", "property": "orbital make-up of the electronic states", "method": {"name": "r²SCAN, with Löwdin's projections of the states", "program": "our DFT code", "known_error": "In our tests on 61 crystals, our DFT code and VASP agreed within 0.05 eV on a centre and 1 point on a share nine times in ten, but another choice of orbitals often changes a share by 10 to 60% of itself, and typically moves a centre by 0.1 eV, or by 0.3 for an early metal's d and 0.7 for a metal's p."}, "notes": ["Our DFT code projects the states on free atoms' orbitals, made orthogonal by Löwdin's method, and our own script averages over energy, so counts and shares are approximate.", "A shell's centre is the mean energy of the middle 80% of its filled states, over all its element's atoms, and its marks are the means around their 10% and 90% points. Its count includes its share of the bonds, so a formally empty shell has one too.", "Energies are from the valence-band top, and states are counted down to −17 eV. A shell may have gaps between its marks, so its centre is a mean and needn't be a level. Weight in a distant band can pull a mark far out, and the centre too.", "The shares of the highest filled and the lowest empty state are means over any states that are degenerate with them. Those within 0.3 eV can differ, since a flatter band nearby can outweigh that state.", "The rest of the states lies in shells that aren't named, such as most elements' outer s, or in no orbital, as between the atoms. Most metals' empty p shells aren't projected on, so their neighbours' counts and shares take in part of that weight.", "The d shell of Sc is wide enough to take in part of the neighbours' states, so its weight in the filled states can be too high.", "The remaining notes are on the crystal's structure and ground state.", "The gap in r²SCAN is typically 20 to 30% too narrow, by our tests."], "values": {"filled_shells": {"K 3p": {"electrons_per_atom": 6.0, "centre_eV": -13.48, "lower_mark_eV": -13.7, "upper_mark_eV": -13.1}, "Sc 3d": {"electrons_per_atom": 1.6, "centre_eV": null, "lower_mark_eV": null, "upper_mark_eV": -1.3}, "Ti 3d": {"electrons_per_atom": 2.5, "centre_eV": null, "lower_mark_eV": null, "upper_mark_eV": -1.8}, "S 3p": {"electrons_per_atom": 4.9, "centre_eV": -2.16, "lower_mark_eV": -3.5, "upper_mark_eV": -0.8}}, "shares_within_0.3_eV_of_the_valence_band_top_percent": {"S 3p": 94, "Sc 3d": 3, "Ti 3d": 2, "the rest": 2}, "shares_within_0.3_eV_of_the_conduction_band_bottom_percent": {"Ti 3d": 74, "S 3p": 12, "Sc 3d": 9, "the rest": 5}, "shares_of_the_highest_filled_state_percent": {"S 3p": 98, "the rest": 1}, "shares_of_the_lowest_empty_state_percent": {"Ti 3d": 65, "Sc 3d": 16, "S 3p": 11, "the rest": 8}}, "structure": {"cell": {"a": 6.396, "b": 11.022, "c": 7.764, "beta": 106.42}, "sites": [["K", "4g", 0, 0.1699, 0], ["Sc", "4h", 0, 0.333, 0.5], ["Ti", "2c", 0, 0, 0.5], ["S", "4i", 0.2547, 0, 0.3138], ["S", "8j", 0.2243, 0.1591, 0.6874]], "relaxed_in": "r²SCAN", "starting_structure": "a calculated one from the Alexandria database"}, "ground_state": {"method": "r²SCAN", "program": "our DFT code", "energy_above_hull_meV_per_atom": 0, "magnetic_order": "none"}, "notes_on_the_results": {"notes": ["Part of Sc 3d lies far down, among the s bands, which pull its lower mark down to −9.3 eV, and can pull its centre too, which comes out at −2.72 eV, so neither is given as a value.", "Part of Ti 3d lies far down, among the s bands, which pull its lower mark down to −7.0 eV, and can pull its centre too, which comes out at −2.76 eV, so neither is given as a value.", "The highest energy at which K 3p holds most of the states is −13.27 eV, and the next band begins 0.25 eV above that."]}, "run_times": {"this_property": ["Our DFT code, r²SCAN single point with density of states (11 atoms, 100 k-points, 968-point k-mesh for the density of states): 64 s on 16 vCPUs (Intel Xeon)."]}}